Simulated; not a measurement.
{"guest": "Ti", "face": "CoAl(110)", "about": "Ti in place of Al, from the face inwards. That bears on whether it gathers at the face of a growing film of CoAl, or is buried in it. The face was cut from the crystal with a = 2.84 Å, with Al and Co outermost. It's the face that NiAl and RhAl have lowest in rev-vdW-DF2, and its surface energy is 5% above that of CoAl's own lowest, (210), at the middle of the film's range of chemical potentials. In r²SCAN+rVV10 a thinner clean slab has a lower magnetic state, which isn't used.", "method": "Plane-wave PAW DFT in VASP 6.6.1, with its usual datasets at 450 eV. rev-vdW-DF2 made the structures, from the proposals of the learned potential PET-MAD. RPBE, BEEF-vdW and r²SCAN+rVV10 are single points on those, with all lengths scaled to each one's own lattice. The face is an ideal one, in a small cell with no other defect, and energies are electronic unless they say otherwise. The slab is Al36Co36, 10.1 Å thick with its lowest 24 atoms held, in a cell of 0.68 nm² by 23.5 Å. Its k-mesh is 3×3 for structures and 4×4 shifted for energies, which are extrapolated from a Gaussian smearing of 0.2 eV, and have a dipole correction. The slab's runs have no spin, and each state was tested for a magnet from one start in rev-vdW-DF2. Against rev-vdW-DF2's, lengths are +1.3% in RPBE, +0.7% in BEEF-vdW, -0.7% in r²SCAN+rVV10. The guest is counted from solid Ti, and the atom that it replaces from solid Al, which needn't be in equilibrium with this compound.", "search": "One Al atom was replaced in each of 3 of its planes. At each site, PET-MAD relaxed 32 starts up to 1.5 Å off the site, and DFT the lowest one or two that stayed within 2.4 Å of it and left the other atoms on theirs. Any structure in which whole planes of the film had slid was set aside, even if lower, since these values are for the unfaulted film. The guest may be lower between the atoms, on top of the face, or where a neighbour has filled the site, none of which is sought here, and nor is any barrier.", "known_errors": ["Our check against measurements, mostly quoted ones, had only lone atoms in pure metals, with no halogen and only two on a lattice site. It added the interstitials' zero-point energies. For the deepest H's energy against the enthalpy of solution in the bulk, in 14 cases (H), rev-vdW-DF2 was off by a mean 0.11 eV (24% of their mean size), and by 21% in the changes between them, which met our mark. The first figure is 42% in RPBE, 52% in BEEF-vdW and 23% in r²SCAN+rVV10. For the face's state against the deepest, beside the enthalpy of segregation, in 15 cases (C, S, Si and H), rev-vdW-DF2 was off by a mean 0.29 eV (23% of their mean size), and by 56% in the changes between them, which missed our mark. The first figure is 25% in RPBE, 25% in BEEF-vdW and 30% in r²SCAN+rVV10. Those on a lattice site were off by 0.70 eV (50%) and 0.75 eV (79%), against measurements that we had marked beforehand as weak.", "In random samples, the differences between a case's states and tops moved by a mean 0.01 eV (1% of their mean size) and at most 0.10 eV, in 174 cases, with two more k-points each way in rev-vdW-DF2. Lone atoms' formation energies then moved by a mean 0.01 eV (1% of their mean size) and at most 0.14 eV, in 171 cases. The Bader charges' grid wasn't tested.", "Our DFT code, a second code with its own datasets, differed on the energies between states and tops by a mean 0.02 eV (1% of their mean size) and at most 0.14 eV, in 122 cases, and in r²SCAN+rVV10 by a mean 0.02 eV (1% of their mean size) and at most 0.15 eV, in 122 cases. It didn't repeat the formation energies.", "On lattice sites, a larger slab moved those differences in rev-vdW-DF2 by a mean 0.11 eV (13% of their mean size) and at most 0.53 eV, in 18 cases, and the formation energies by a mean 0.09 eV (5% of their mean size) and at most 0.59 eV, in 20 cases.", "Between the atoms, a larger slab moved those differences in rev-vdW-DF2 by a mean 0.08 eV (4% of their mean size) and at most 0.37 eV, in 9 cases, and the formation energies by a mean 0.05 eV (4% of their mean size) and at most 0.20 eV, in 9 cases.", "With three times the starts, on the same potential, 1 of 119 states and 1 of 15 tops were new or over 0.05 eV lower."], "sites": [{"site_under_the_outermost_atoms_Å": 0.0, "the_guest_lies": "in the site", "formation_energy_eV": {"rev-vdW-DF2": 0.05, "RPBE": 0.07, "BEEF-vdW": 0.09, "r²SCAN+rVV10": 0.1, "range": "0.05 eV, of values near zero", "signs": "agree"}, "energy_over_that_at_4.1_Å_eV": {"rev-vdW-DF2": 0.12, "RPBE": 0.08, "BEEF-vdW": 0.06, "r²SCAN+rVV10": 0.03, "range": "0.09 eV, of values near zero", "signs": "too near zero to tell"}, "in_rev-vdW-DF2": {"move_off_the_site_Å": 0.02, "height_over_the_clean_face's_outermost_atoms_Å": -0.02, "nearest_neighbours_Å": {"Co": [2.46, 2.46, 2.47, 2.47, 2.52, 2.52], "Al": [2.87, 2.87, 2.9, 2.9]}, "bader_charge_e": 1.13, "largest_move_of_a_film_atom_Å": 0.06, "it_and_its_neighbours_Å": "Ti 0.00 0.00 -0.02; Co -1.38 -2.02 -0.21; Co 1.38 2.02 -0.21; Co -2.36 0.70 -0.21; Co 2.36 -0.70 -0.21; Co 0.47 -1.34 -2.11; Co -0.47 1.34 -2.11; Al 0.96 -2.70 0.05; Al -0.96 2.70 0.05; Al -1.89 -0.67 -2.12; Al 1.89 0.67 -2.12"}}, {"site_under_the_outermost_atoms_Å": 2.1, "the_guest_lies": "in the site", "formation_energy_eV": {"rev-vdW-DF2": -0.28, "RPBE": -0.21, "BEEF-vdW": -0.17, "r²SCAN+rVV10": -0.18, "range": "0.11 eV, 52% of their mean size", "signs": "agree"}, "energy_over_that_at_4.1_Å_eV": {"rev-vdW-DF2": -0.21, "RPBE": -0.2, "BEEF-vdW": -0.2, "r²SCAN+rVV10": -0.25, "range": "0.05 eV, 23% of their mean size", "signs": "agree"}, "in_rev-vdW-DF2": {"move_off_the_site_Å": 0.08, "height_over_the_clean_face's_outermost_atoms_Å": -2.04, "nearest_neighbours_Å": {"Co": [2.36, 2.36, 2.47, 2.47, 2.47, 2.47, 2.54, 2.54], "Al": [2.85, 2.85]}, "bader_charge_e": 1.19, "largest_move_of_a_film_atom_Å": 0.04, "it_and_its_neighbours_Å": "Ti 0.00 0.00 -2.04; Co -0.48 1.35 -0.17; Co 0.48 -1.35 -0.17; Co 1.42 2.01 -2.13; Co -1.42 -2.01 -2.13; Co 2.38 -0.67 -2.13; Co -2.38 0.67 -2.13; Co -0.48 1.34 -4.14; Co 0.48 -1.34 -4.14; Al -0.95 2.68 -2.12; Al 0.95 -2.68 -2.12"}}, {"site_under_the_outermost_atoms_Å": 4.1, "the_guest_lies": "in the site", "formation_energy_eV": {"rev-vdW-DF2": -0.07, "RPBE": -0.01, "BEEF-vdW": 0.04, "r²SCAN+rVV10": 0.07, "range": "0.14 eV, of values near zero", "signs": "differ"}, "in_rev-vdW-DF2": {"move_off_the_site_Å": 0.03, "height_over_the_clean_face's_outermost_atoms_Å": -4.09, "nearest_neighbours_Å": {"Co": [2.43, 2.43, 2.46, 2.46, 2.47, 2.47, 2.49, 2.49], "Al": [2.84, 2.84, 2.85, 2.85, 2.87, 2.87]}, "bader_charge_e": 1.2, "largest_move_of_a_film_atom_Å": 0.05, "it_and_its_neighbours_Å": "Ti 0.00 0.00 -4.09; Co 0.47 -1.34 -2.12; Co -0.48 1.34 -2.12; Co 1.42 2.01 -4.13; Co -1.42 -2.01 -4.13; Co 2.37 -0.67 -4.13; Co -2.37 0.67 -4.13; Co -0.47 1.34 -6.13; Co 0.47 -1.34 -6.13; Al 1.90 0.67 -2.09; Al -1.90 -0.67 -2.10; Al 0.95 -2.69 -4.11; Al -0.95 2.69 -4.11; Al -1.89 -0.67 -6.14; Al 1.89 0.67 -6.14"}}], "run_times": ["rev-vdW-DF2 single points on a crystal at several volumes in VASP, 3 runs (1 to 2 atoms): 338 to 539 s each on 16 vCPUs (AMD EPYC).", "RPBE single points on a crystal at several volumes in VASP, 3 runs (1 to 2 atoms): 19 to 63 s each on 16 vCPUs (AMD EPYC).", "BEEF-vdW single points on a crystal at several volumes in VASP, 3 runs (1 to 2 atoms): 347 to 542 s each on 16 vCPUs (AMD EPYC).", "r²SCAN+rVV10 single points on a crystal at several volumes in VASP, 3 runs (1 to 2 atoms): 83 to 160 s each on 16 vCPUs (AMD EPYC).", "a search with the learned potential PET-MAD, 4 runs (72 atoms): 40 to 66 s each on 16 vCPUs (AMD EPYC).", "rev-vdW-DF2 relaxation of a slab in VASP, with the learned potential PET-MAD choosing the steps, 5 runs (72 atoms): 583 to 1,246 s each on 16 vCPUs (AMD EPYC).", "rev-vdW-DF2 single point on a slab in VASP, with Bader's charges by critic2, 4 runs (72 atoms): 543 to 859 s each on 16 vCPUs (AMD EPYC).", "RPBE, BEEF-vdW and r²SCAN+rVV10 single points on a slab in VASP, 4 runs (72 atoms): 2,076 to 3,834 s each on 16 vCPUs (AMD EPYC, Intel Xeon).", "rev-vdW-DF2 test for spin in VASP, 4 runs (72 atoms): 4,205 to 10,974 s each on 16 vCPUs (AMD EPYC, Intel Xeon)."]}